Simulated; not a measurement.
{"formula": "Sr2Co2O5", "space_group": "Ima2", "property": "relaxed structure and ground state", "method": {"name": "AM05", "program": "VASP 6.6.1", "in_general": "The crystal is relaxed with density functional theory in VASP, a plane-wave PAW code, using AM05, a GGA functional, with spin. DFT starts from a learned potential's guess (PET-MAD or PET-OMat) where that lies near the starting structure, and from the starting structure too where the guess goes far. A few collinear magnetic orders are tried wherever a moment survives, and the relaxation keeps the starting symmetry unless such an order lowers it. All this is at 0 K, for perfectly ordered crystals, without zero-point energy, spin–orbit coupling, a Hubbard U or long-range dispersion forces. VASP gives the energies, forces and stresses, and our own optimiser moves the atoms and the cell, with the stress corrected for the finite cutoff.", "caveats": ["The ground state's runs didn't search the filling of the open d or f shell, so a state of lower energy, perhaps with a gap, may have been missed."]}, "values": {"volume_Å3_per_atom": 12.7, "density_g_per_cm3": 5.42, "band_gap_eV": 0.0, "magnetic_order": "ferrimagnetic", "net_spin_moment_μB_per_formula_unit": 0.43, "largest_atomic_spin_moment_μB": 1.95}, "structure": {"cell": {"a": 15.891, "b": 5.381, "c": 5.345}, "sites": [["Sr", "8c", 0.1093, 0.0078, 0], ["Co", "4a", 0, 0, 0.5008], ["Co", "4b", 0.25, 0.5724, 0.0382], ["O", "4b", 0.25, 0.6343, 0.3672], ["O", "8c", 0.0031, 0.7491, 0.251], ["O", "8c", 0.1426, 0.0256, 0.4891]], "relaxed_in": "AM05", "starting_structure": "a measured one from the Crystallography Open Database", "before_relaxation": {"space_group": "Ima2", "cell": {"a": 15.778, "b": 5.574, "c": 5.47}, "sites": [["Sr", "8c", 0.1116, 0.0102, 0], ["Co", "4a", 0, 0, 0.496], ["Co", "4b", 0.25, 0.563, 0.02], ["O", "4b", 0.25, 0.6284, 0.372], ["O", "8c", 0.0055, 0.7456, 0.249], ["O", "8c", 0.1425, 0.0376, 0.504]]}}, "measured": ["Measured at an unlisted temperature: a = 15.778 Å, b = 5.574 Å and c = 5.470 Å (Solid State Sciences 10, 1924, 2008; COD 1528661). The relaxed volume is 5.0% smaller. In the measured cell, the relaxed fractional coordinates put every atom within 0.12 Å of its measured place."], "notes_on_the_results": {"notes": ["Relaxed Sr₂Co₂O₅: space group Ima2, 18 atoms in the primitive cell, 12.70 Å³ per atom, 5.42 g/cm³", "Neighbours: Sr has 9 O at 2.47 to 2.92 Å. Co1 has 6 O (2 at 1.89, 2 at 1.90 and 2 at 2.27 Å) [CoO₆ octahedron, uneven bonds]. Co2 has 4 O (1 at 1.79, 2 at 1.80 and 1 at 1.82 Å) [CoO₄, with angles of 100, 101, 109 and 142°]. O1 has 2 Co at 1.79 and 1.82 Å (131° apart) and 2 Sr at 2.47 Å. O2 has 2 Co at 1.89 and 1.90 Å (177° apart) and 4 Sr at 2.56 to 2.59 Å. O3 has 2 Co at 1.80 and 2.27 Å (157° apart) and 4 Sr at 2.57 to 2.92 Å. The shortest Sr–Co distance is 3.17 Å, Co–Co 3.29 Å and Sr–Sr 3.47 Å.", "Elemental O couldn't be calculated in AM05, so there is no formation energy.", "Magnetism: undecided, since the lowest states are too close to rank with confidence. One has opposed spins and no net moment, and the results here are for another, which is ferrimagnetic, with a net moment of 0.43 μB per formula unit (μ₀M = 0.044 T). Spins are parallel out to 3.79 Å, and opposed in all of the Co1–Co2 pairs at 4.00 Å and in none of the Co2–Co2 pairs at 4.38 Å. The pairs that O bridges at over 140° are Co–O–Co at 3.79 Å (177°), all parallel; and Co–O–Co at 4.00 Å (157°), all opposed. The moments within atomic spheres, whose radii are about 0.4 of each atom's shortest bond and so grow with it, are Co1 1.95, Co2 −1.44, O1 −0.17, O2 0.15, O3 −0.06 μB.", "This is the lowest state found from 16 collinear starts. On the structure relaxed from parallel spins, rougher runs with fewer k-points give the states these energies in meV per Co, by the share of pairs that are opposed: this order (none of Co2–Co2 at 3.23 Å, none of Co1–Co1 at 3.74 Å and all of Co1–Co2 at 4.11 Å), −54; none of Co2–Co2 at 3.23 Å, none of Co1–Co1 at 3.74 Å and half of Co1–Co2 at 4.11 Å, −32; all of Co2–Co2 at 3.23 Å, none of Co1–Co1 at 3.74 Å and half of Co1–Co2 at 4.11 Å, −13.2; parallel, 0; all of Co2–Co2 at 3.23 Å, all of Co1–Co1 at 3.74 Å and all of Co1–Co2 at 4.11 Å, +109. With each relaxed and with the full k-points, this state lies 56 meV per Co below parallel spins. The list leaves out further states, from +39 up.", "Band gap (AM05): none, so it is a metal. The density of states at the Fermi level, averaged over about 0.1 eV, is 0.55 per eV per atom. Its spin polarisation is 29%, in favour of the minority spin."]}, "run_times": {"this_calculation": ["VASP, AM05 single point, 21 runs: from 90 s (18 atoms, 24 k-points, spin-polarised, light settings) to 34 min (36 atoms, 120 k-points, spin-polarised) on 32 vCPUs, summing to 2.4 h.", "The learned potential PET-OMat, finite-difference Hessian to precondition DFT's relaxation, 5 runs: from 9 s (18 atoms) to 17 s (36 atoms) on 4 vCPUs, summing to 66 s.", "VASP, AM05 relaxation, 5 runs (spin-polarised): from 16 min (18 atoms, 120 k-points, 7 steps) to 3.5 h (36 atoms, 50 k-points, 7 steps) on 32 vCPUs, summing to 6.2 h.", "VASP, AM05 single point with band energies (18 atoms, 240 k-points, bands at 108 k-points, spin-polarised): 17 min on 32 vCPUs (AMD EPYC).", "Together these used 286 vCPU-hours."]}}